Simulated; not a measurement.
{"series": "A film of a tetragonal (P4mm) perovskite-type crystal (001), 17 cation planes thick, ending in AO, at −3% strain, between Pt(001) electrodes", "what_changes": "the film", "about": "These values are gathered from the members' own records, and the series may have further members that aren't given here. A pair of members is compared in the methods that have both. The methods disagree on it if two put it in opposite orders, each by more than any stated margin, and it's otherwise too close to tell if one is within that margin. Signs are counted likewise. A percentage is null where the mean size is within the margin. Agreement between methods doesn't show that they're right.", "quantities": [{"quantity": "the electron barrier at the top electrode, with the polarisation pointing towards it, with HSE06's band edges, in eV", "methods_and_checks": ["Each is a shorted, periodic stack at 0 K, relaxed in r²SCAN+rVV10 in VASP from one domain, with interfaces that the learned potential PET-MAD proposed. The other methods are single points on that structure. The electrodes are strained onto the film, by amounts and in cells that can differ between members. An alloy is one ordered arrangement. A stack with an electrode of pure Fe, Co or Ni has collinear spin, and any other has no spin, even if it's magnetic. A barrier is the distance from the Fermi level to the film's band edge, extrapolated to its outermost cations along the straight line of the electrostatic potential at its middle's atoms, whose slope is the field. In a polar (001) fluorite that line is fitted with a tail from each face, which falls to 31% a plane, so its field is the one that the middle would have without the faces' distortions. The values with HSE06's edges are r²SCAN+rVV10's, moved by HSE06's shift of the edge in the film's bulk, so for one bulk their changes are r²SCAN+rVV10's own. These ideal interfaces miss our marks against measured ones, which are rough, oxidised and full of defects. Our 52 barriers with HSE06's edges are a mean of 0.6 eV (28%) off, counting three that we couldn't calculate as wholly wrong, and their changes between electrodes 0.47 eV (94%), with 71% of signs right. In GaN the Fermi level always came out too near the valence band, by up to 1.2 eV. In our own tests, HSE06 in the whole stack differed from its edges alone by a mean of 0.15 eV, and by up to 0.7 (25%). An electrode twice as thick moved two stacks' barriers by up to 0.07 eV (3%), and Quantum ESPRESSO matched VASP's PBEsol barriers to a mean of 0.01 eV (under 1%). Faces of nearly the same energy can have very different barriers, and the search can miss a lower one. Between HfO₂, Hf₀.₅Zr₀.₅O₂ and ZrO₂ on one electrode, beyond the usual shift between those films, 30% of the barriers differed by over 0.25 eV (14% of their mean), and the worst by 2.5 eV, which can reverse the change on switching. So such a difference may come from the face that was found, and not from the film or electrode."], "members": [{"member": "BaTiO₃", "note": "Its cell has 15 Å², with an electrode strained by up to 2%.", "HSE06's edges on r²SCAN+rVV10's line-up": 1.22}, {"member": "PbTiO₃", "note": "Its cell has 14 Å², with an electrode strained by up to 4%. It has doubts on a band edge that may pin a lower method.", "HSE06's edges on r²SCAN+rVV10's line-up": 1.48}]}, {"quantity": "the electron barrier at the top electrode, with the polarisation pointing towards it, in eV", "methods_and_checks": ["Each is a shorted, periodic stack at 0 K, relaxed in r²SCAN+rVV10 in VASP from one domain, with interfaces that the learned potential PET-MAD proposed. The other methods are single points on that structure. The electrodes are strained onto the film, by amounts and in cells that can differ between members. An alloy is one ordered arrangement. A stack with an electrode of pure Fe, Co or Ni has collinear spin, and any other has no spin, even if it's magnetic. A barrier is the distance from the Fermi level to the film's band edge, extrapolated to its outermost cations along the straight line of the electrostatic potential at its middle's atoms, whose slope is the field. In a polar (001) fluorite that line is fitted with a tail from each face, which falls to 31% a plane, so its field is the one that the middle would have without the faces' distortions. These ideal interfaces miss our marks against measured ones, which are rough, oxidised and full of defects. Our 52 barriers with HSE06's edges are a mean of 0.6 eV (28%) off, counting three that we couldn't calculate as wholly wrong, and their changes between electrodes 0.47 eV (94%), with 71% of signs right. In GaN the Fermi level always came out too near the valence band, by up to 1.2 eV. In our own tests, HSE06 in the whole stack differed from its edges alone by a mean of 0.15 eV, and by up to 0.7 (25%). An electrode twice as thick moved two stacks' barriers by up to 0.07 eV (3%), and Quantum ESPRESSO matched VASP's PBEsol barriers to a mean of 0.01 eV (under 1%). Faces of nearly the same energy can have very different barriers, and the search can miss a lower one. Between HfO₂, Hf₀.₅Zr₀.₅O₂ and ZrO₂ on one electrode, beyond the usual shift between those films, 30% of the barriers differed by over 0.25 eV (14% of their mean), and the worst by 2.5 eV, which can reverse the change on switching. So such a difference may come from the face that was found, and not from the film or electrode."], "members": [{"member": "BaTiO₃", "note": "Its cell has 15 Å², with an electrode strained by up to 2%.", "r²SCAN+rVV10": 0.81, "PBEsol": 0.65, "LDA": 0.55, "RPBE": 0.67, "TASK": 0.96}, {"member": "PbTiO₃", "note": "Its cell has 14 Å², with an electrode strained by up to 4%. It has doubts on a band edge that may pin a lower method.", "r²SCAN+rVV10": 0.92, "PBEsol": 0.74, "LDA": 0.67, "RPBE": 0.75, "TASK": 1.05}], "agreement": {"margin": 0.05, "all methods": {"on_each_member's_sign": {"agree": 2, "disagree": 0}, "on_each_pair's_order": {"agree": 1, "disagree": 0}}, "PBEsol against r²SCAN+rVV10": {"on_each_member's_sign": {"agree": 2, "disagree": 0}, "on_each_pair's_order": {"agree": 1, "disagree": 0}, "mean_difference": -0.17, "mean_absolute_difference_as_percent_of_the_mean_size": 19.7, "mean_absolute_difference_in_changes_between_members_as_percent_of_their_mean_size": 18.2}, "LDA against r²SCAN+rVV10": {"on_each_member's_sign": {"agree": 2, "disagree": 0}, "on_each_pair's_order": {"agree": 1, "disagree": 0}, "mean_difference": -0.255, "mean_absolute_difference_as_percent_of_the_mean_size": 29.5, "mean_absolute_difference_in_changes_between_members_as_percent_of_their_mean_size": 9.1}, "RPBE against r²SCAN+rVV10": {"on_each_member's_sign": {"agree": 2, "disagree": 0}, "on_each_pair's_order": {"agree": 1, "disagree": 0}, "mean_difference": -0.155, "mean_absolute_difference_as_percent_of_the_mean_size": 17.9, "mean_absolute_difference_in_changes_between_members_as_percent_of_their_mean_size": 27.3}, "TASK against r²SCAN+rVV10": {"on_each_member's_sign": {"agree": 2, "disagree": 0}, "on_each_pair's_order": {"agree": 1, "disagree": 0}, "mean_difference": 0.14, "mean_absolute_difference_as_percent_of_the_mean_size": 16.2, "mean_absolute_difference_in_changes_between_members_as_percent_of_their_mean_size": 18.2}}}, {"quantity": "the electron barrier at the top electrode, with the polarisation pointing away from it, with HSE06's band edges, in eV", "methods_and_checks": ["Each is a shorted, periodic stack at 0 K, relaxed in r²SCAN+rVV10 in VASP from one domain, with interfaces that the learned potential PET-MAD proposed. The other methods are single points on that structure. The electrodes are strained onto the film, by amounts and in cells that can differ between members. An alloy is one ordered arrangement. A stack with an electrode of pure Fe, Co or Ni has collinear spin, and any other has no spin, even if it's magnetic. A barrier is the distance from the Fermi level to the film's band edge, extrapolated to its outermost cations along the straight line of the electrostatic potential at its middle's atoms, whose slope is the field. In a polar (001) fluorite that line is fitted with a tail from each face, which falls to 31% a plane, so its field is the one that the middle would have without the faces' distortions. The values with HSE06's edges are r²SCAN+rVV10's, moved by HSE06's shift of the edge in the film's bulk, so for one bulk their changes are r²SCAN+rVV10's own. These ideal interfaces miss our marks against measured ones, which are rough, oxidised and full of defects. Our 52 barriers with HSE06's edges are a mean of 0.6 eV (28%) off, counting three that we couldn't calculate as wholly wrong, and their changes between electrodes 0.47 eV (94%), with 71% of signs right. In GaN the Fermi level always came out too near the valence band, by up to 1.2 eV. In our own tests, HSE06 in the whole stack differed from its edges alone by a mean of 0.15 eV, and by up to 0.7 (25%). An electrode twice as thick moved two stacks' barriers by up to 0.07 eV (3%), and Quantum ESPRESSO matched VASP's PBEsol barriers to a mean of 0.01 eV (under 1%). Faces of nearly the same energy can have very different barriers, and the search can miss a lower one. Between HfO₂, Hf₀.₅Zr₀.₅O₂ and ZrO₂ on one electrode, beyond the usual shift between those films, 30% of the barriers differed by over 0.25 eV (14% of their mean), and the worst by 2.5 eV, which can reverse the change on switching. So such a difference may come from the face that was found, and not from the film or electrode."], "members": [{"member": "BaTiO₃", "note": "Its cell has 15 Å², with an electrode strained by up to 2%.", "HSE06's edges on r²SCAN+rVV10's line-up": 0.92}, {"member": "PbTiO₃", "note": "Its cell has 14 Å², with an electrode strained by up to 4%. It has doubts on a band edge that may pin a lower method.", "HSE06's edges on r²SCAN+rVV10's line-up": 2.27}]}, {"quantity": "the electron barrier at the top electrode, with the polarisation pointing away from it, in eV", "methods_and_checks": ["Each is a shorted, periodic stack at 0 K, relaxed in r²SCAN+rVV10 in VASP from one domain, with interfaces that the learned potential PET-MAD proposed. The other methods are single points on that structure. The electrodes are strained onto the film, by amounts and in cells that can differ between members. An alloy is one ordered arrangement. A stack with an electrode of pure Fe, Co or Ni has collinear spin, and any other has no spin, even if it's magnetic. A barrier is the distance from the Fermi level to the film's band edge, extrapolated to its outermost cations along the straight line of the electrostatic potential at its middle's atoms, whose slope is the field. In a polar (001) fluorite that line is fitted with a tail from each face, which falls to 31% a plane, so its field is the one that the middle would have without the faces' distortions. These ideal interfaces miss our marks against measured ones, which are rough, oxidised and full of defects. Our 52 barriers with HSE06's edges are a mean of 0.6 eV (28%) off, counting three that we couldn't calculate as wholly wrong, and their changes between electrodes 0.47 eV (94%), with 71% of signs right. In GaN the Fermi level always came out too near the valence band, by up to 1.2 eV. In our own tests, HSE06 in the whole stack differed from its edges alone by a mean of 0.15 eV, and by up to 0.7 (25%). An electrode twice as thick moved two stacks' barriers by up to 0.07 eV (3%), and Quantum ESPRESSO matched VASP's PBEsol barriers to a mean of 0.01 eV (under 1%). Faces of nearly the same energy can have very different barriers, and the search can miss a lower one. Between HfO₂, Hf₀.₅Zr₀.₅O₂ and ZrO₂ on one electrode, beyond the usual shift between those films, 30% of the barriers differed by over 0.25 eV (14% of their mean), and the worst by 2.5 eV, which can reverse the change on switching. So such a difference may come from the face that was found, and not from the film or electrode."], "members": [{"member": "BaTiO₃", "note": "Its cell has 15 Å², with an electrode strained by up to 2%.", "r²SCAN+rVV10": 0.51, "PBEsol": 0.36, "LDA": 0.3, "RPBE": 0.4, "TASK": 0.67}, {"member": "PbTiO₃", "note": "Its cell has 14 Å², with an electrode strained by up to 4%. It has doubts on a band edge that may pin a lower method.", "r²SCAN+rVV10": 1.71, "PBEsol": 1.46, "LDA": 1.41, "RPBE": 1.51, "TASK": 2.05}], "agreement": {"margin": 0.05, "all methods": {"on_each_member's_sign": {"agree": 2, "disagree": 0}, "on_each_pair's_order": {"agree": 1, "disagree": 0}}, "PBEsol against r²SCAN+rVV10": {"on_each_member's_sign": {"agree": 2, "disagree": 0}, "on_each_pair's_order": {"agree": 1, "disagree": 0}, "mean_difference": -0.2, "mean_absolute_difference_as_percent_of_the_mean_size": 18.0, "mean_absolute_difference_in_changes_between_members_as_percent_of_their_mean_size": 8.3}, "LDA against r²SCAN+rVV10": {"on_each_member's_sign": {"agree": 2, "disagree": 0}, "on_each_pair's_order": {"agree": 1, "disagree": 0}, "mean_difference": -0.255, "mean_absolute_difference_as_percent_of_the_mean_size": 23.0, "mean_absolute_difference_in_changes_between_members_as_percent_of_their_mean_size": 7.5}, "RPBE against r²SCAN+rVV10": {"on_each_member's_sign": {"agree": 2, "disagree": 0}, "on_each_pair's_order": {"agree": 1, "disagree": 0}, "mean_difference": -0.155, "mean_absolute_difference_as_percent_of_the_mean_size": 14.0, "mean_absolute_difference_in_changes_between_members_as_percent_of_their_mean_size": 7.5}, "TASK against r²SCAN+rVV10": {"on_each_member's_sign": {"agree": 2, "disagree": 0}, "on_each_pair's_order": {"agree": 1, "disagree": 0}, "mean_difference": 0.25, "mean_absolute_difference_as_percent_of_the_mean_size": 22.5, "mean_absolute_difference_in_changes_between_members_as_percent_of_their_mean_size": 15.0}}}, {"quantity": "the upward polarisation in the film's middle, as a share of the bulk's at the same strain, after relaxing from the upward state", "methods_and_checks": ["Each is a shorted, periodic stack at 0 K, relaxed in r²SCAN+rVV10 in VASP from one domain, with interfaces that the learned potential PET-MAD proposed. The other methods are single points on that structure. The electrodes are strained onto the film, by amounts and in cells that can differ between members. An alloy is one ordered arrangement. A stack with an electrode of pure Fe, Co or Ni has collinear spin, and any other has no spin, even if it's magnetic. The barriers' changes on switching also miss our mark. Eight are a mean of 0.7 eV (130%) from measured ones, which is worse than guessing no change. SrRuO₃'s screening length on BaTiO₃ is 2.1 and 3.4 times two measured ones. An electrode twice as thick moved two stacks' changes by 0.05 eV (14 and 10%). Faces of nearly the same energy can have very different barriers, and the search can miss a lower one. Between HfO₂, Hf₀.₅Zr₀.₅O₂ and ZrO₂ on one electrode, beyond the usual shift between those films, 30% of the barriers differed by over 0.25 eV (14% of their mean), and the worst by 2.5 eV, which can reverse the change on switching. So such a difference may come from the face that was found, and not from the film or electrode."], "members": [{"member": "BaTiO₃", "note": "Its cell has 15 Å², with an electrode strained by up to 2%.", "r²SCAN+rVV10": 1.04}, {"member": "PbTiO₃", "note": "Its cell has 14 Å², with an electrode strained by up to 4%. It has doubts on a band edge that may pin a lower method.", "r²SCAN+rVV10": 0.96}]}, {"quantity": "the top electrode's electron barrier with the polarisation pointing away from it, less that with it pointing towards it, in eV", "methods_and_checks": ["Each is a shorted, periodic stack at 0 K, relaxed in r²SCAN+rVV10 in VASP from one domain, with interfaces that the learned potential PET-MAD proposed. The other methods are single points on that structure. The electrodes are strained onto the film, by amounts and in cells that can differ between members. An alloy is one ordered arrangement. A stack with an electrode of pure Fe, Co or Ni has collinear spin, and any other has no spin, even if it's magnetic. A barrier is the distance from the Fermi level to the film's band edge, extrapolated to its outermost cations along the straight line of the electrostatic potential at its middle's atoms, whose slope is the field. In a polar (001) fluorite that line is fitted with a tail from each face, which falls to 31% a plane, so its field is the one that the middle would have without the faces' distortions. A cubic electrode on a perovskite starts from one registry in both polarities, and otherwise each polarity has its own lowest interfaces. A change in their bonding can outweigh the imperfect screening, and reverse the sign. The barriers' changes on switching also miss our mark. Eight are a mean of 0.7 eV (130%) from measured ones, which is worse than guessing no change. SrRuO₃'s screening length on BaTiO₃ is 2.1 and 3.4 times two measured ones. An electrode twice as thick moved two stacks' changes by 0.05 eV (14 and 10%). Faces of nearly the same energy can have very different barriers, and the search can miss a lower one. Between HfO₂, Hf₀.₅Zr₀.₅O₂ and ZrO₂ on one electrode, beyond the usual shift between those films, 30% of the barriers differed by over 0.25 eV (14% of their mean), and the worst by 2.5 eV, which can reverse the change on switching. So such a difference may come from the face that was found, and not from the film or electrode."], "members": [{"member": "BaTiO₃", "note": "Its cell has 15 Å², with an electrode strained by up to 2%.", "r²SCAN+rVV10": -0.3, "PBEsol": -0.29, "LDA": -0.25, "RPBE": -0.26, "TASK": -0.29}, {"member": "PbTiO₃", "note": "Its cell has 14 Å², with an electrode strained by up to 4%. It has doubts on a band edge that may pin a lower method.", "r²SCAN+rVV10": 0.79, "PBEsol": 0.72, "LDA": 0.74, "RPBE": 0.76, "TASK": 1.0}], "agreement": {"margin": 0.05, "all methods": {"on_each_member's_sign": {"agree": 2, "disagree": 0}, "on_each_pair's_order": {"agree": 1, "disagree": 0}}, "PBEsol against r²SCAN+rVV10": {"on_each_member's_sign": {"agree": 2, "disagree": 0}, "on_each_pair's_order": {"agree": 1, "disagree": 0}, "mean_difference": -0.03, "mean_absolute_difference_as_percent_of_the_mean_size": 7.3, "mean_absolute_difference_in_changes_between_members_as_percent_of_their_mean_size": 7.3}, "LDA against r²SCAN+rVV10": {"on_each_member's_sign": {"agree": 2, "disagree": 0}, "on_each_pair's_order": {"agree": 1, "disagree": 0}, "mean_difference": 0.0, "mean_absolute_difference_as_percent_of_the_mean_size": 9.2, "mean_absolute_difference_in_changes_between_members_as_percent_of_their_mean_size": 9.2}, "RPBE against r²SCAN+rVV10": {"on_each_member's_sign": {"agree": 2, "disagree": 0}, "on_each_pair's_order": {"agree": 1, "disagree": 0}, "mean_difference": 0.005, "mean_absolute_difference_as_percent_of_the_mean_size": 6.4, "mean_absolute_difference_in_changes_between_members_as_percent_of_their_mean_size": 6.4}, "TASK against r²SCAN+rVV10": {"on_each_member's_sign": {"agree": 2, "disagree": 0}, "on_each_pair's_order": {"agree": 1, "disagree": 0}, "mean_difference": 0.11, "mean_absolute_difference_as_percent_of_the_mean_size": 20.2, "mean_absolute_difference_in_changes_between_members_as_percent_of_their_mean_size": 18.3}}}, {"quantity": "the top electrode's effective screening length, in Å", "methods_and_checks": ["Each is a shorted, periodic stack at 0 K, relaxed in r²SCAN+rVV10 in VASP from one domain, with interfaces that the learned potential PET-MAD proposed. The other methods are single points on that structure. The electrodes are strained onto the film, by amounts and in cells that can differ between members. An alloy is one ordered arrangement. A stack with an electrode of pure Fe, Co or Ni has collinear spin, and any other has no spin, even if it's magnetic. A barrier is the distance from the Fermi level to the film's band edge, extrapolated to its outermost cations along the straight line of the electrostatic potential at its middle's atoms, whose slope is the field. In a polar (001) fluorite that line is fitted with a tail from each face, which falls to 31% a plane, so its field is the one that the middle would have without the faces' distortions. The effective screening length is ε₀ times the barrier's change on switching, over the displacement field's. A cubic electrode on a perovskite starts from one registry in both polarities, and otherwise each polarity has its own lowest interfaces. A change in their bonding can outweigh the imperfect screening, and reverse the sign. The barriers' changes on switching also miss our mark. Eight are a mean of 0.7 eV (130%) from measured ones, which is worse than guessing no change. SrRuO₃'s screening length on BaTiO₃ is 2.1 and 3.4 times two measured ones. An electrode twice as thick moved two stacks' changes by 0.05 eV (14 and 10%). Faces of nearly the same energy can have very different barriers, and the search can miss a lower one. Between HfO₂, Hf₀.₅Zr₀.₅O₂ and ZrO₂ on one electrode, beyond the usual shift between those films, 30% of the barriers differed by over 0.25 eV (14% of their mean), and the worst by 2.5 eV, which can reverse the change on switching. So such a difference may come from the face that was found, and not from the film or electrode."], "members": [{"member": "BaTiO₃", "note": "Its cell has 15 Å², with an electrode strained by up to 2%.", "r²SCAN+rVV10": -0.024}, {"member": "PbTiO₃", "note": "Its cell has 14 Å², with an electrode strained by up to 4%. It has doubts on a band edge that may pin a lower method.", "r²SCAN+rVV10": 0.031}]}, {"quantity": "the field along the polarisation, in MV/cm", "methods_and_checks": ["Each is a shorted, periodic stack at 0 K, relaxed in r²SCAN+rVV10 in VASP from one domain, with interfaces that the learned potential PET-MAD proposed. The other methods are single points on that structure. The electrodes are strained onto the film, by amounts and in cells that can differ between members. An alloy is one ordered arrangement. A stack with an electrode of pure Fe, Co or Ni has collinear spin, and any other has no spin, even if it's magnetic. A barrier is the distance from the Fermi level to the film's band edge, extrapolated to its outermost cations along the straight line of the electrostatic potential at its middle's atoms, whose slope is the field. In a polar (001) fluorite that line is fitted with a tail from each face, which falls to 31% a plane, so its field is the one that the middle would have without the faces' distortions. A cubic electrode on a perovskite starts from one registry in both polarities, and otherwise each polarity has its own lowest interfaces. A change in their bonding can outweigh the imperfect screening, and reverse the sign. The barriers' changes on switching also miss our mark. Eight are a mean of 0.7 eV (130%) from measured ones, which is worse than guessing no change. SrRuO₃'s screening length on BaTiO₃ is 2.1 and 3.4 times two measured ones. An electrode twice as thick moved two stacks' changes by 0.05 eV (14 and 10%). Faces of nearly the same energy can have very different barriers, and the search can miss a lower one. Between HfO₂, Hf₀.₅Zr₀.₅O₂ and ZrO₂ on one electrode, beyond the usual shift between those films, 30% of the barriers differed by over 0.25 eV (14% of their mean), and the worst by 2.5 eV, which can reverse the change on switching. So such a difference may come from the face that was found, and not from the film or electrode."], "members": [{"member": "BaTiO₃", "note": "Its cell has 15 Å², with an electrode strained by up to 2%.", "r²SCAN+rVV10": 0.88, "PBEsol": 0.85, "LDA": 0.73, "RPBE": 0.77, "TASK": 0.85}, {"member": "PbTiO₃", "note": "Its cell has 14 Å², with an electrode strained by up to 4%. It has doubts on a band edge that may pin a lower method.", "r²SCAN+rVV10": -2.18, "PBEsol": -1.98, "LDA": -2.04, "RPBE": -2.11, "TASK": -2.75}], "agreement": {"margin": 0.3, "all methods": {"on_each_member's_sign": {"agree": 2, "disagree": 0}, "on_each_pair's_order": {"agree": 1, "disagree": 0}}, "PBEsol against r²SCAN+rVV10": {"on_each_member's_sign": {"agree": 2, "disagree": 0}, "on_each_pair's_order": {"agree": 1, "disagree": 0}, "mean_difference": 0.085, "mean_absolute_difference_as_percent_of_the_mean_size": 7.5, "mean_absolute_difference_in_changes_between_members_as_percent_of_their_mean_size": 7.5}, "LDA against r²SCAN+rVV10": {"on_each_member's_sign": {"agree": 2, "disagree": 0}, "on_each_pair's_order": {"agree": 1, "disagree": 0}, "mean_difference": -0.005, "mean_absolute_difference_as_percent_of_the_mean_size": 9.5, "mean_absolute_difference_in_changes_between_members_as_percent_of_their_mean_size": 9.5}, "RPBE against r²SCAN+rVV10": {"on_each_member's_sign": {"agree": 2, "disagree": 0}, "on_each_pair's_order": {"agree": 1, "disagree": 0}, "mean_difference": -0.02, "mean_absolute_difference_as_percent_of_the_mean_size": 5.9, "mean_absolute_difference_in_changes_between_members_as_percent_of_their_mean_size": 5.9}, "TASK against r²SCAN+rVV10": {"on_each_member's_sign": {"agree": 2, "disagree": 0}, "on_each_pair's_order": {"agree": 1, "disagree": 0}, "mean_difference": -0.3, "mean_absolute_difference_as_percent_of_the_mean_size": 19.6, "mean_absolute_difference_in_changes_between_members_as_percent_of_their_mean_size": 17.6}}}]}